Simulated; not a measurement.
{"material": "Bi(0001) on NiGe(111) (MnP structure)", "family": "metal films on silicides and a germanide", "design": {"metal": "Bi(0001)", "substrate": "NiGe(111)"}, "interface": "Bi(0001) on NiGe(111) (MnP structure)", "metal_structure": "α-arsenic", "model": "A clean film on a clean face, at 0 K. It is strained to a common cell with at least six of its atoms to a layer, and never to a smaller one or a multiple of that, even where the two lattices match, so it usually meets the face at many different sites. The work of adhesion is the work to part them, or twice the metal's surface energy if that is less. The contact angle follows from it by the Young–Dupré equation.", "method": "r²SCAN+rVV10 with PAW at 450 eV, in the DFT code. The learned potential PET-MAD searched for the face's reconstruction and the film's placing, and DFT relaxed the lowest that it found, with the ceramic's lower half held and the film's outer layers rigid. There is no dipole correction. Each material's crystal and surface energy, and an insulator's band edges, were calculated once beforehand, and aren't among this design's timed runs.", "check_against_measurements": {"summary": "No measurement of wetting was found for these crystals, so the values are unchecked. On insulating oxides and halides, the same method's changes were 0.73 J/m² off, against 0.84 for predicting none.", "properties": {}}, "warnings": ["There is no spin–orbit coupling, which weakens the bonds of metallic bismuth, and lowers the conduction edge of a compound of lead or bismuth."], "work_of_adhesion_J_per_m2": 0.62, "work_to_part_J_per_m2": 0.77, "work_to_part_before_sides_relax_J_per_m2": 0.84, "work_to_part_by_PET_MAD_J_per_m2": 0.5, "given_back_as_sides_relax_J_per_m2": {"film": 0.02, "ceramic": 0.05}, "contact_angle_degrees": 0, "metal_surface_energy_J_per_m2": 0.31, "ceramic_surface_energy_mean_of_both_faces_J_per_m2": 1.65, "first_layer_above_highest_ceramic_atom_angstrom": 2.17, "first_layer_to_nearest_ceramic_atom": {"Bi–Ge": {"least_angstrom": 2.84, "mean_angstrom": 3.09, "film_atoms": 7, "film_atoms_near_the_least": 4, "near_means_within_angstrom": 0.35}, "Bi–Ni": {"least_angstrom": 2.75, "mean_angstrom": 3.39, "film_atoms": 7, "film_atoms_near_the_least": 3, "near_means_within_angstrom": 0.35}}, "in_the_top_angstrom_of_a_cell_of_the_bare_face": "3 Ge", "area_angstrom2": 122.4, "film_principal_strains": [0.0277, -0.0386], "angle_as_laid_between_film_shortest_in_plane_bond_and_face_shortest_repeat_degrees": 24.9, "k_mesh": [3, 2, 1], "crystals": ["NiGe is indexed in Pnma, with a = 5.301 Å, b = 3.433 Å, c = 5.782 Å, as DFT relaxed it. It started from the Crystallography Open Database's entry 9008935, which PET-MAD relaxed first.", "Bi is indexed in R-3m, with a = 4.521 Å, c = 12.034 Å, as DFT relaxed it. It started from the Crystallography Open Database's entry 9009658, which PET-MAD relaxed first."], "structure_relaxed_by_PET_MAD": {"cell_angstrom": [[4.449, 6.46, 0.0], [-14.497, 6.46, 0.0], [0.0, 0.0, 32.158]], "elements": ["Ge", "Ge", "Ge", "Ni", "Ni", "Ni", "Ge", "Ge", "Ge", "Ge", "Ge", "Ge", "Ni", "Ni", "Ni", "Ge", "Ge", "Ge", "Ni", "Ni", "Ni", "Ni", "Ni", "Ni", "Ge", "Ge", "Ge", "Ni", "Ni", "Ni", "Ge", "Ge", "Ge", "Ge", "Ge", "Ge", "Ni", "Ni", "Ni", "Ge", "Ge", "Ge", "Ni", "Ni", "Ni", "Ni", "Ni", "Ni", "Ge", "Ge", "Ge", "Ni", "Ni", "Ni", "Ge", "Ge", "Ge", "Ge", "Ge", "Ge", "Ni", "Ni", "Ni", "Ge", "Ge", "Ge", "Ni", "Ni", "Ni", "Ni", "Ni", "Ni", "Ge", "Ge", "Ge", "Ni", "Ni", "Ni", "Ge", "Ge", "Ge", "Ge", "Ge", "Ge", "Ni", "Ni", "Ni", "Ge", "Ge", "Ge", "Ni", "Ni", "Ni", "Ni", "Ni", "Ni", "Bi", "Bi", "Bi", "Bi", "Bi", "Bi", "Bi", "Bi", "Bi", "Bi", "Bi", "Bi", "Bi", "Bi", "Bi", "Bi", "Bi", "Bi", "Bi", "Bi", "Bi", "Bi", "Bi", "Bi", "Bi", "Bi", "Bi", "Bi", "Bi", "Bi", "Bi", "Bi", "Bi", "Bi", "Bi", "Bi", "Bi", "Bi", "Bi", "Bi", "Bi", "Bi"], "positions_angstrom": [[-7.683, 9.446, 5.5], [0.499, 2.986, 5.5], [-5.816, 2.986, 5.5], [-9.354, 11.095, 5.874], [-1.172, 4.635, 5.874], [-7.488, 4.635, 5.874], [-12.302, 6.414, 5.765], [0.329, 6.414, 5.765], [-5.986, 6.414, 5.765], [-9.678, 5.435, 5.924], [2.953, 5.435, 5.924], [-3.363, 5.435, 5.924], [-8.245, 7.219, 6.163], [-0.063, 0.759, 6.163], [-1.93, 7.219, 6.163], [-3.852, 8.741, 6.201], [-10.167, 8.741, 6.201], [-1.985, 2.28, 6.201], [-6.076, 8.438, 6.999], [-12.392, 8.438, 6.999], [-4.21, 1.978, 6.999], [-7.027, 11.04, 7.229], [1.155, 4.58, 7.229], [-5.161, 4.58, 7.229], [-9.321, 10.704, 8.124], [-1.139, 4.244, 8.124], [-7.454, 4.244, 8.124], [-9.28, 5.814, 8.326], [3.351, 5.814, 8.326], [-2.964, 5.814, 8.326], [-7.847, 7.64, 8.425], [0.335, 1.18, 8.425], [-1.531, 7.64, 8.425], [-5.253, 6.604, 8.519], [-11.569, 6.604, 8.519], [1.062, 6.604, 8.519], [-3.834, 8.442, 8.674], [-10.15, 8.442, 8.674], [-1.968, 1.981, 8.674], [-5.641, 9.999, 8.74], [-11.957, 9.999, 8.74], [-3.775, 3.539, 8.74], [-7.908, 9.653, 9.642], [0.274, 3.192, 9.642], [-6.042, 3.192, 9.642], [-8.889, 12.265, 9.914], [-0.708, 5.805, 9.914], [-7.023, 5.805, 9.914], [-9.271, 5.523, 10.69], [3.358, 5.492, 10.686], [-2.966, 5.523, 10.68], [-4.85, 6.987, 10.909], [-11.154, 7.011, 10.892], [1.462, 6.972, 10.9], [-3.408, 8.827, 10.957], [-9.73, 8.883, 10.957], [-1.553, 2.36, 10.948], [-7.044, 7.815, 11.395], [-13.387, 7.792, 11.357], [-0.727, 7.796, 11.436], [-5.685, 9.686, 11.018], [-12.023, 9.657, 11.011], [-3.83, 3.207, 11.01], [-7.497, 11.166, 11.513], [0.644, 4.682, 11.502], [-5.665, 4.69, 11.505], [-7.873, 4.353, 12.139], [-9.694, 10.884, 12.187], [-1.58, 4.354, 12.109], [-2.738, 7.131, 12.501], [-9.052, 7.146, 12.467], [-0.887, 0.653, 12.47], [-4.933, 6.692, 13.562], [-11.212, 6.703, 13.488], [1.373, 6.665, 13.518], [-7.036, 7.618, 13.926], [-13.324, 7.537, 13.844], [-0.718, 7.52, 14.04], [-6.291, 9.744, 14.636], [-12.661, 9.684, 14.503], [-4.436, 3.233, 14.573], [-8.9, 9.167, 13.876], [-0.742, 2.584, 13.982], [-2.609, 9.094, 13.957], [-8.004, 11.342, 14.129], [0.152, 4.771, 13.944], [-6.141, 4.802, 14.002], [-10.205, 12.099, 14.311], [-1.988, 5.544, 14.21], [-8.258, 5.633, 14.224], [-10.077, 4.806, 13.038], [2.54, 4.81, 12.975], [-3.802, 4.802, 12.983], [-4.754, 8.85, 13.086], [-11.034, 8.87, 13.077], [-2.878, 2.372, 13.078], [-11.196, 15.192, 16.946], [-7.184, 17.025, 17.009], [-14.789, 17.881, 16.908], [-10.774, 19.868, 16.857], [-18.174, 20.646, 16.831], [-14.249, 22.523, 16.853], [-22.216, 18.766, 16.801], [-12.176, 17.647, 18.515], [-8.236, 19.506, 18.532], [-15.694, 20.459, 18.578], [-16.14, 15.779, 18.63], [-19.073, 23.105, 18.555], [-19.659, 18.503, 18.48], [-8.659, 14.793, 18.545], [-9.52, 17.149, 21.034], [-9.992, 12.534, 21.034], [-13.027, 19.918, 21.034], [-13.498, 15.303, 21.034], [-16.534, 22.686, 21.034], [-17.005, 18.072, 21.034], [-20.511, 20.84, 21.034], [-11.004, 14.996, 22.647], [-7.026, 16.841, 22.647], [-14.51, 17.764, 22.647], [-10.532, 19.61, 22.647], [-18.016, 20.533, 22.647], [-14.039, 22.379, 22.647], [-21.994, 18.687, 22.647], [-12.015, 17.456, 25.046], [-8.037, 19.302, 25.046], [-15.522, 20.225, 25.046], [-15.993, 15.611, 25.046], [-19.028, 22.994, 25.046], [-19.5, 18.379, 25.046], [-8.509, 14.688, 25.046], [-9.52, 17.149, 26.658], [-9.992, 12.534, 26.658], [-13.027, 19.918, 26.658], [-13.498, 15.303, 26.658], [-16.534, 22.686, 26.658], [-17.005, 18.072, 26.658], [-20.511, 20.84, 26.658]]}, "structure_relaxed_by_DFT": {"cell_angstrom": [[4.449, 6.46, 0.0], [-14.497, 6.46, 0.0], [0.0, 0.0, 32.158]], "elements": ["Ge", "Ge", "Ge", "Ni", "Ni", "Ni", "Ge", "Ge", "Ge", "Ge", "Ge", "Ge", "Ni", "Ni", "Ni", "Ge", "Ge", "Ge", "Ni", "Ni", "Ni", "Ni", "Ni", "Ni", "Ge", "Ge", "Ge", "Ni", "Ni", "Ni", "Ge", "Ge", "Ge", "Ge", "Ge", "Ge", "Ni", "Ni", "Ni", "Ge", "Ge", "Ge", "Ni", "Ni", "Ni", "Ni", "Ni", "Ni", "Ge", "Ge", "Ge", "Ni", "Ni", "Ni", "Ge", "Ge", "Ge", "Ge", "Ge", "Ge", "Ni", "Ni", "Ni", "Ge", "Ge", "Ge", "Ni", "Ni", "Ni", "Ni", "Ni", "Ni", "Ge", "Ge", "Ge", "Ni", "Ni", "Ni", "Ge", "Ge", "Ge", "Ge", "Ge", "Ge", "Ni", "Ni", "Ni", "Ge", "Ge", "Ge", "Ni", "Ni", "Ni", "Ni", "Ni", "Ni", "Bi", "Bi", "Bi", "Bi", "Bi", "Bi", "Bi", "Bi", "Bi", "Bi", "Bi", "Bi", "Bi", "Bi", "Bi", "Bi", "Bi", "Bi", "Bi", "Bi", "Bi", "Bi", "Bi", "Bi", "Bi", "Bi", "Bi", "Bi", "Bi", "Bi", "Bi", "Bi", "Bi", "Bi", "Bi", "Bi", "Bi", "Bi", "Bi", "Bi", "Bi", "Bi"], "positions_angstrom": [[-7.683, 9.446, 5.5], [0.499, 2.986, 5.5], [-5.816, 2.986, 5.5], [-9.354, 11.095, 5.874], [-1.172, 4.635, 5.874], [-7.488, 4.635, 5.874], [-12.302, 6.414, 5.765], [0.329, 6.414, 5.765], [-5.986, 6.414, 5.765], [-9.678, 5.435, 5.924], [2.953, 5.435, 5.924], [-3.363, 5.435, 5.924], [-8.245, 7.219, 6.163], [-0.063, 0.759, 6.163], [-1.93, 7.219, 6.163], [-3.852, 8.741, 6.201], [-10.167, 8.741, 6.201], [-1.985, 2.28, 6.201], [-6.076, 8.438, 6.999], [-12.392, 8.438, 6.999], [-4.21, 1.978, 6.999], [-7.027, 11.04, 7.229], [1.155, 4.58, 7.229], [-5.161, 4.58, 7.229], [-9.321, 10.704, 8.124], [-1.139, 4.244, 8.124], [-7.454, 4.244, 8.124], [-9.28, 5.814, 8.326], [3.351, 5.814, 8.326], [-2.964, 5.814, 8.326], [-7.847, 7.64, 8.425], [0.335, 1.18, 8.425], [-1.531, 7.64, 8.425], [-5.253, 6.604, 8.519], [-11.569, 6.604, 8.519], [1.062, 6.604, 8.519], [-3.834, 8.442, 8.674], [-10.15, 8.442, 8.674], [-1.968, 1.981, 8.674], [-5.641, 9.999, 8.74], [-11.957, 9.999, 8.74], [-3.775, 3.539, 8.74], [-7.908, 9.653, 9.642], [0.274, 3.192, 9.642], [-6.042, 3.192, 9.642], [-8.889, 12.265, 9.914], [-0.708, 5.805, 9.914], [-7.023, 5.805, 9.914], [-9.28, 5.537, 10.693], [3.349, 5.494, 10.688], [-2.975, 5.518, 10.686], [-4.861, 6.974, 10.917], [-11.163, 7.01, 10.892], [1.455, 6.962, 10.902], [-3.396, 8.795, 10.951], [-9.727, 8.879, 10.959], [-1.555, 2.344, 10.939], [-7.043, 7.824, 11.412], [-13.406, 7.799, 11.335], [-0.725, 7.801, 11.455], [-5.681, 9.686, 11.014], [-12.017, 9.646, 11.012], [-3.835, 3.208, 11.004], [-7.499, 11.171, 11.519], [0.645, 4.69, 11.496], [-5.675, 4.695, 11.514], [-7.898, 4.306, 12.095], [-9.704, 10.866, 12.161], [-1.582, 4.317, 12.089], [-2.74, 7.136, 12.504], [-9.064, 7.181, 12.469], [-0.904, 0.663, 12.476], [-4.918, 6.692, 13.576], [-11.214, 6.72, 13.445], [1.366, 6.671, 13.522], [-7.033, 7.61, 13.944], [-13.33, 7.548, 13.791], [-0.728, 7.51, 14.097], [-6.267, 9.761, 14.636], [-12.695, 9.701, 14.469], [-4.437, 3.242, 14.569], [-8.902, 9.169, 13.912], [-0.775, 2.592, 13.965], [-2.638, 9.082, 14.004], [-7.995, 11.342, 14.067], [0.138, 4.77, 13.902], [-6.153, 4.79, 13.91], [-10.191, 12.096, 14.305], [-1.988, 5.528, 14.195], [-8.243, 5.616, 14.173], [-10.069, 4.818, 13.025], [2.538, 4.829, 12.958], [-3.796, 4.805, 12.971], [-4.77, 8.839, 13.065], [-11.034, 8.902, 13.1], [-2.917, 2.368, 13.055], [-11.196, 15.186, 16.864], [-7.101, 17.049, 16.911], [-14.756, 17.86, 16.859], [-10.779, 19.882, 16.795], [-18.135, 20.666, 16.74], [-14.175, 22.53, 16.73], [-22.17, 18.753, 16.716], [-12.139, 17.634, 18.447], [-8.227, 19.463, 18.434], [-15.642, 20.467, 18.466], [-16.124, 15.769, 18.586], [-19.005, 23.093, 18.488], [-19.599, 18.498, 18.383], [-8.622, 14.767, 18.407], [-9.529, 17.161, 20.95], [-10.0, 12.546, 20.95], [-13.035, 19.93, 20.95], [-13.507, 15.315, 20.95], [-16.542, 22.698, 20.95], [-17.013, 18.084, 20.95], [-20.52, 20.852, 20.95], [-11.012, 15.007, 22.563], [-7.034, 16.853, 22.563], [-14.518, 17.776, 22.563], [-10.54, 19.622, 22.563], [-18.025, 20.545, 22.563], [-14.047, 22.39, 22.563], [-22.003, 18.699, 22.563], [-12.024, 17.468, 24.962], [-8.046, 19.314, 24.962], [-15.53, 20.237, 24.962], [-16.001, 15.623, 24.962], [-19.037, 23.006, 24.962], [-19.508, 18.391, 24.962], [-8.517, 14.7, 24.962], [-9.529, 17.161, 26.574], [-10.0, 12.546, 26.574], [-13.035, 19.93, 26.574], [-13.507, 15.315, 26.574], [-16.542, 22.698, 26.574], [-17.013, 18.084, 26.574], [-20.52, 20.852, 26.574]]}, "work_of_adhesion_is_capped": "The calculated work to part is larger than the metal's own work of cohesion, so the work of adhesion is the latter. The work to part is the interface's, and a margin of under about 0.1 J/m² doesn't settle which would break first.", "run_times": ["search of a film's placings with PET-MAD (138 atoms): 159 s on 16 vCPUs (AMD EPYC).", "r²SCAN+rVV10 relaxation of a slab, 5 runs (42 to 138 atoms): 53 to 754 s each on 16 vCPUs (AMD EPYC, Intel Xeon)."]}